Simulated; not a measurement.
{"formula": "TiNiIrZn", "space_group": "I-4m2", "property": "optical response and colour of a metal", "method": {"name": "r²SCAN", "program": "dft", "known_error": "In our tests on 21 metals, its reflectance near 633 nm missed the measured one by 4 percentage points in the median, but by 19 to 28 in copper, TiN and AuAl₂, and in an earlier test by 38 in VN."}, "notes": ["The spectrum is that of independent particles, without local fields or spin–orbit coupling. The free electrons' damping isn't calculated, but taken as 0.1 eV. The transitions between bands are smeared by 0.1 eV, and their lifetimes, which would smooth peaks and dips, are left out.", "A reflectance is a flat surface's at normal incidence, and the colour is that of its mirror reflection in daylight. They and ε are means over polarisations. The film is free-standing and has that mean ε, and the sunlight is AM1.5G. The sphere is far smaller than the wavelength, and a value for a range is a mean over photon energy. The dip is the lowest clear local minimum from 390 to 750 nm, and its place is only rough.", "The lowest plasmon is taken as the first energy at which ε₁ rises through zero with an ε₂ under 2, or under 5 if that zero is sharp. The strongest peak of energy loss can lie far higher. Over 8 eV ε₁ often grazes zero, so the plasmon can be many eV wide, and another zero could have counted. Its energy hasn't been tested against measurement."], "structure": {"cell": {"a": 3.943, "c": 6.837}, "sites": [["Ti", "2a", 0, 0, 0], ["Ni", "2c", 0, 0.5, 0.25], ["Ir", "2d", 0, 0.5, 0.75], ["Zn", "2b", 0, 0, 0.5]], "relaxed_in": "r²SCAN", "starting_structure": "a calculated one from the Alexandria database"}, "values": {"unscreened_plasma_energy_of_free_electrons_eV": 4.65, "least_unscreened_plasma_energy_over_polarisations_eV": 2.24, "polarisation_of_plasmon_and_onset": "along c", "lowest_plasmon_eV": 14.45, "interband_onset_eV": null, "reflectance_percent": {"450 nm": 54, "550 nm": 55, "633 nm": 55, "650 nm": 55}, "permittivity_at_633_nm": {"ε1": 6.0, "ε2": 27}, "dip_in_reflectance": {"wavelength_nm": 410, "reflectance_percent": 50}, "interband_ε2": {"0.5 eV": 26, "0.75 eV": 30, "1 eV": 23, "1.25 eV": 25, "1.5 eV": 25, "2 eV": 26, "3 eV": 18, "5 eV": 8.2}, "colour_CIELAB": {"L*": 79, "a*": 0, "b*": 1, "C*": 1}, "sunlight_absorbed_by_an_opaque_piece_percent": 42, "daylight_through_a_10_nm_film_percent": 17, "width_of_hyperbolic_range_eV": 0.0, "absorption_of_a_small_sphere_in_water_um2_per_um3": {"400 to 700 nm": 11, "700 to 1350 nm": 4.5}, "mean_interband_ε2_from_800_to_2500_nm": 26}, "ground_state": {"method": "r²SCAN", "program": "dft", "energy_above_hull_meV_per_atom": 0, "magnetic_order": "none"}, "notes_on_the_results": {"notes": ["The free electrons' plasma energy is 4.65 eV (2.2 across c and 7.4 along c). The plasmon is given for light polarised along c, where the crystal conducts best. That polarisation's ε₁ first rises through zero at 1.61 eV, but with an ε₂ of 11 that is too damped to count as a plasmon. The lowest zero that is sharp, or has little loss, is the plasmon at 14.45 eV.", "Up to 8 eV, the mean ε₂ of the transitions between bands has a local peak of 28 at 1.8 eV. For light polarised along c, the ε₂ of the transitions between bands is already over 1 at 0.3 eV, the lowest energy that is looked at, so no onset is given. A clear window, in which it stays under 1 just above the plasmon, is looked for only where the plasmon lies under 5 eV.", "At 633 nm, by axis, ε is 7.0 + 33i across c and 3.8 + 16i along c. Depending on the polarisation, it reflects 59% across c and 47% along c, a contrast of 12 points.", "Between 0.5 and 5 eV, a small sphere of it in water absorbs with its most prominent peak at 1.56 eV, where its cross-section for each volume is 7.7 μm² per μm³ and ε is −2.4 + 10i for the polarisation that absorbs most. By 5 eV that cross-section has risen further, to 64. The sphere's plasmon needs ε₁ near −3.5 and a small ε₂.", "From 0.3 eV, the lowest energy that is looked at, to 1.61 eV, ε₁ is negative for one polarisation and positive for another, and that is the widest of several such stretches. But to count as hyperbolic it has to be larger in size than ε₂ in both, and no such range is 0.05 eV wide. Within that stretch it comes nearest at 0.96 eV, where ε is 25 + 29i across c and −43 + 19i along c."]}, "run_times": {"this_property": ["r²SCAN single point with independent-particle optics (4 atoms, 1,152 k-points, 288-point k-mesh for the optics, 63 bands, k·p interpolation between the k-points): 32 s on 4 vCPUs (AMD EPYC)."]}}